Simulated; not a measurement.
{"film": "amorphous InGaZnO₄ (cooled at 3 K/ps)", "defect": "an oxygen vacancy", "method": "Plane-wave PAW DFT in VASP 6.6.1, with the potentials In_d, Ga_d_GW, Zn, O and H, at 450 eV, in a periodic amorphous cell of about 72 metal atoms, made self-consistent at the one k-point (¼, ¼, ¼). Each run begins with a rough one in PBEsol, which in a charged cell gives a BRMIX warning, as it starts from neutral atoms. Every run is a single point at a structure that r²SCAN relaxed in our DFT code, in a cell that a learned potential had quenched. A defect's structure is a minimum from a search about one site. It needn't be the lowest there, nor its charge the stable one. The cell has one defect for about 100 O, and a uniform background cancels any charge. Its O are matched to the perfect film's by the least movement, which also names any vacant site, and a distance from the defect is from the nearest of that site and its H. The O K edge is the absorption of X-rays by one O's 1s electron, in the dipole approximation, as the mean of three polarisations. The cell is made self-consistent, without spin, with a whole 1s electron or half of one taken from that O and from the cell, in the meta-GGA r²SCAN or LAK. With that density held, the empty levels are found at four special k-points. A line's energy is its level, plus the cost in total energy of the whole hole in the same functional, plus one constant for each method, which puts crystalline ZnO's highest peak at 537.6 eV, the median of seven published spectra, which span 1.1 eV. Lines are Gaussians, 1 eV wide at half height, and there are no vibrations or excitations of a second electron. Everything is for 528 to 548 eV. The edge is where the cross-section first reaches 0.25 Mb, the mean energy is weighted by it, and a peak is a maximum that stands out by 3% of the highest. An initial-state shift is the depth of r²SCAN's 1s level with no hole, less the mean in the perfect cell. For that, the levels of the half of the atoms that lie furthest from the defect are aligned with the perfect cell's. The O is the hydroxyl's, or at a vacancy the one within 4 Å whose level the vacancy changes most, up or down. It's compared with the O at the same site of the perfect film. A film's spectrum would be the mean over all its O. In, Ga and Zn count as bonded to O within 2.65, 2.35 and 2.5 Å, and to H within 2.45, 2.2 and 2.25, and H to O within 1.3.", "film's_making": "The film is modelled by 8 cubic, periodic and stoichiometric cells of 168 atoms, with no surface and no hydrogen of their own. A learned potential cooled each from a melt, at 3 K/ps from 1,900 to 700 K, at no pressure. r²SCAN relaxed the cells to zero pressure, though a cube keeps a shear stress of about 1 GPa, and aged them: it put a vacancy (neutral, and +2) or a proton at each O, or a hydride beside each metal atom, relaxed, undid that and relaxed again, and kept any form that was over 0.04 eV lower with no O–O or metal–metal bond. A wider search can still find lower ones. A sputtered or ALD film isn't made so, and its structure may differ.", "known_errors": "At three sites in r²SCAN with a whole hole, a 3×3×3 mesh in place of the four k-points changed the cross-section by 1% on average, and moved the edge and peaks by at most 0.1 eV, though a faint peak can come or go. No larger cell was tried, and no second code has repeated a spectrum.", "lab_check": "Six measured peaks of crystalline β-Ga₂O₃, In₂O₃ and Mg(OH)₂ were compared with our nearest ones. On the scale that we had fixed beforehand, from the highest peaks of ZnO and MgO, r²SCAN's with a whole hole were 1.0 eV off on average, or 30% of the peaks' spacing, which misses our bar of 15%. That matched different peaks of MgO, so after seeing the spectra we set the scale here on ZnO alone. On it the miss is 0.5 eV (15%) with a whole hole in either functional, which is no fresh test. Half a hole does as well on the oxides, but gives no separate first peak in the hydroxide. The heights weren't checked, and we found no measured spectrum of a film like these or of a defect.", "series": "O K edges: oxygen vacancies in amorphous InGaZnO₄ (cooled at 3 K/ps)", "cell": {"name": "cell 5, site 91", "atoms_with_no_defect": "In24 Ga24 Zn24 O96", "side_Å": 12.88, "film's_density_g/cm³": 5.88}, "charge": "0", "metals_about_the_vacant_site_in_the_perfect_film": "InGaZn", "atoms_within_4_Å_of_the_defect_or_described_below,_by_their_numbers_in_this_cell,_xyz_in_Å": "the vacant site: 0.00 0.00 0.00; In 12: 0.59 1.21 -0.98; O 141: -1.56 0.57 -0.77; Zn 49: 0.65 1.01 1.59; Ga 33: -1.89 -0.97 0.23; O 159: -0.88 -2.43 0.67; Zn 57: 0.87 -1.73 2.01; O 145: -0.84 2.31 1.45; O 123: -0.02 -0.23 2.97; O 105: 2.10 0.10 -2.17; O 147: 0.33 -2.07 -2.26; Ga 42: 2.07 -1.66 -1.61; Zn 53: -2.62 1.71 0.94; O 166: -2.83 -0.25 1.68; O 82: 1.78 -2.84 -0.20; O 104: 0.11 2.32 -2.72; Zn 59: -2.85 0.02 -2.26; O 139: 2.37 1.83 2.15; O 125: -3.32 -1.39 -0.95; O 138: 2.57 2.58 -0.82; O 84: 3.88 -0.22 -0.10; In 11: -0.07 -3.77 -1.03; Ga 37: -0.38 -1.24 -3.70", "about_this_form": ["In r²SCAN this form's highest filled level lies over the conduction edge or within 0.3 eV of it, so in a larger cell the band may take its electrons."], "O": "atom 145", "is": "the most changed O within 4 Å", "neighbours_(and_how_many_O_each_metal_has)": "Ga at 1.81 Å (4 O), Zn at 1.94 Å (5 O), Zn at 1.99 Å (3 O)", "from_the_defect_Å": 2.85, "in_the_perfect_film": "Ga at 1.84 Å (4 O), Zn at 2.02 Å (4 O), In at 2.18 Å (5 O), Zn at 2.20 Å (5 O)", "moved_from_there_Å": 0.37, "initial-state_shift_in_r²SCAN_eV": -0.33, "of_which_the_change_from_the_perfect_film_eV": -0.62, "absorption_in_the_perfect_film": {"cross-section_in_Mb_at_every_0.5_eV_from_528_eV": {"r²SCAN, whole hole": "0.00 0.00 0.00 0.00 0.00 0.01 0.04 0.11 0.26 0.43 0.52 0.63 0.83 0.94 0.99 1.10 1.09 0.90 0.80 0.77 0.71 0.64 0.61 0.63 0.70 0.69 0.61 0.54 0.44 0.37 0.33 0.31 0.32 0.32 0.29 0.27 0.26 0.25 0.27 0.31 0.33", "r²SCAN, half a hole": "0.00 0.00 0.00 0.00 0.00 0.02 0.07 0.17 0.33 0.44 0.46 0.55 0.70 0.83 0.99 1.19 1.16 1.02 0.96 0.96 0.91 0.84 0.76 0.81 0.92 0.93 0.86 0.72 0.58 0.48 0.42 0.41 0.42 0.39 0.35 0.32 0.29 0.30 0.34 0.37 0.36", "LAK, whole hole": "0.00 0.00 0.00 0.00 0.00 0.01 0.05 0.13 0.28 0.43 0.52 0.66 0.83 0.89 0.96 1.09 1.05 0.85 0.76 0.73 0.67 0.60 0.57 0.60 0.67 0.68 0.60 0.53 0.43 0.36 0.33 0.32 0.32 0.31 0.29 0.26 0.25 0.24 0.26 0.30 0.32"}, "peaks_in_eV_(and_Mb)": {"r²SCAN, whole hole": "535.7 (1.13), 540.2 (0.71)", "r²SCAN, half a hole": "535.7 (1.21), 540.2 (0.94)", "LAK, whole hole": "535.7 (1.11), 540.2 (0.69)"}, "edge_eV": {"r²SCAN, whole hole": 531.97, "r²SCAN, half a hole": 531.76, "LAK, whole hole": 531.9}, "mean_energy_eV": {"r²SCAN, whole hole": 538.41, "r²SCAN, half a hole": 538.74, "LAK, whole hole": 538.36}}, "absorption_with_the_defect": {"cross-section_in_Mb_at_every_0.5_eV_from_528_eV": {"r²SCAN, whole hole": "0.00 0.00 0.00 0.00 0.01 0.05 0.12 0.22 0.30 0.33 0.41 0.57 0.75 0.95 1.11 1.12 1.01 0.89 0.78 0.65 0.59 0.59 0.59 0.55 0.55 0.59 0.52 0.42 0.42 0.46 0.45 0.41 0.39 0.38 0.37 0.35 0.35 0.35 0.36 0.34 0.31", "r²SCAN, half a hole": "0.00 0.00 0.00 0.02 0.07 0.13 0.19 0.25 0.27 0.31 0.39 0.49 0.65 0.85 1.06 1.18 1.16 1.07 0.98 0.88 0.79 0.76 0.71 0.69 0.79 0.77 0.60 0.53 0.56 0.57 0.54 0.51 0.50 0.47 0.44 0.42 0.42 0.43 0.41 0.37 0.34", "LAK, whole hole": "0.00 0.00 0.00 0.00 0.02 0.07 0.15 0.25 0.32 0.34 0.43 0.58 0.75 0.97 1.11 1.06 0.93 0.83 0.73 0.62 0.58 0.58 0.57 0.53 0.53 0.57 0.51 0.40 0.41 0.45 0.44 0.41 0.38 0.37 0.35 0.34 0.33 0.33 0.34 0.32 0.29"}, "peaks_in_eV_(and_Mb)": {"r²SCAN, whole hole": "535.3 (1.14), 540.5 (0.59), 542.6 (0.47)", "r²SCAN, half a hole": "535.6 (1.19), 540.2 (0.81), 542.3 (0.57)", "LAK, whole hole": "535.1 (1.11), 540.5 (0.57), 542.6 (0.45)"}, "edge_eV": {"r²SCAN, whole hole": 531.66, "r²SCAN, half a hole": 531.57, "LAK, whole hole": 531.49}, "mean_energy_eV": {"r²SCAN, whole hole": 538.63, "r²SCAN, half a hole": 538.88, "LAK, whole hole": 538.54}}, "change_from_the_perfect_film_eV": {"edge": {"r²SCAN, whole hole": -0.31, "r²SCAN, half a hole": -0.19, "LAK, whole hole": -0.41}, "mean energy": {"r²SCAN, whole hole": 0.22, "r²SCAN, half a hole": 0.15, "LAK, whole hole": 0.17}}, "run_times": ["r²SCAN ground state, with core levels and field gradients, in VASP, 2 runs (167 to 168 atoms): 746 to 863 s each on 16 vCPUs (AMD EPYC, Intel Xeon).", "r²SCAN single point with a core hole, and its absorption at that density, in VASP, 2 runs (167 to 168 atoms): 1,525 to 2,235 s each on 16 vCPUs (AMD EPYC, Intel Xeon).", "r²SCAN single point with half a core hole, and its absorption at that density, in VASP, 2 runs (167 to 168 atoms): 2,085 to 2,558 s each on 16 vCPUs (AMD EPYC, Intel Xeon).", "LAK single point with a core hole, and its absorption at that density, in VASP, 2 runs (167 to 168 atoms): 1,927 to 1,938 s each on 16 vCPUs (Intel Xeon).", "LAK ground state, with core levels and field gradients, in VASP, 2 runs (167 to 168 atoms): 682 to 1,425 s each on 16 vCPUs (Intel Xeon)."]}